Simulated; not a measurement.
{"material": "amorphous Mg₀.₈Si₀.₂O₁.₂ on monolayer MoSe₂", "family": "amorphous insulators on monolayer channels", "design": {"channel": "MoSe2", "host": "Mg", "guest": "Si", "share": 0.2, "nitrogen": 0}, "what": "one periodic stack of amorphous Mg₀.₈Si₀.₂O₁.₂ and monolayer MoSe₂, with two interfaces", "formula": "Mg56Mo12H8O88Se24Si14", "method": "A stack is periodic, with one perfect trigonal prismatic sheet of 12 formula units between the two faces of a film of the insulator. The film was melted and quenched alone by the learned potential PET-MAD, with every mass set to 25 u, and four hydrogens on each face, which extra anions balance (two H₂O in an oxide). Restraints kept it within 21 Å, the anions apart, and each hydrogen on an anion near its face. That potential, with D3's dispersion, laid the sheet on the film and set the stack's height. Then r²SCAN+rVV10 relaxed its atoms for up to about eight steps at Γ, and r²SCAN at one other k-point lined up the sheet and the film's middle by the potentials at their atoms. The insulator's edges are medians over 6 cells of the glass alone, which PET-MAD quenched and r²SCAN relaxed. They are from PBE0 with 1/ε∞ of exact exchange, in one snapshot of PET-MAD's zero-point and 300 K vibrations. The sheet is cut from the 2H crystal, as r²SCAN+rVV10 relaxes that. Its edges are the free sheet's in HSE06, each moved as spin–orbit coupling moves r²SCAN's. The code is our DFT code, but for the crystal, the spin–orbit shifts and the glass's ε∞, which are VASP's.", "check_against_measurements": {"summary": "This method failed its check, against 20 barriers for holes by photoemission on MoS₂ and WS₂ of one or more layers. A change of insulator was 1.31 eV off (root mean square), where 0.5 was allowed and predicting no change gives 1.28. The values were 1.0 eV off, and the worst, one each of TiO₂ and ZnO, 2.5 eV. Three changes of channel on silica were 0.95 eV off, against 0.57. Six conduction edges by internal photoemission were from 0.4 eV too low to 1.4 eV too high. These figures are from before hydrogen was tethered to the anions in the melt. The channel's gap, which the barrier for electrons subtracts, is unchecked, as are the density, the permittivity and the bonds.", "properties": {}}, "caveats": ["The barriers rest on the dipoles of the film's faces, which the potential and the assumed amount of hydrogen set, and the standard errors leave that out. The potential feels no long-range field, and nothing keeps a film unpolarised. So a stack's barriers are for the film's middle, between faces whose own can differ by 2 eV. An insulator that is grown on a sheet may meet it quite differently, and its screening of the sheet's gap isn't included.", "A stack has a gap if r²SCAN gives it over 0.3 eV at its one k-point. The others are averaged in, and the mean is unsound if they are the majority.", "By our own rule, a cell is partly crystallised if its cations' strongest Bragg peak is over half a perfect crystal's. Glassy ones have 0.15 to 0.4 of it, and some lie between.", "The hybrid's gaps of these glasses can miss those of real films by about 2 eV either way. Silica's is 9.9 eV against a measured 8.9 (Afanas'ev and Stesmans, 2000).", "The quick quench leaves defects in some films, such as molecules of water, or silicon with under four anions."], "this_stack": {"electron_barrier_ev": 2.587, "hole_barrier_ev": 2.229, "r2scan_gap_at_one_k_point_ev": 1.073}, "mean_of_all_stacks": {"electron_barrier_ev": 2.784, "hole_barrier_ev": 2.032, "percent_with_a_gap": 100.0}, "partly_crystallised": false, "strongest_bragg_peak_of_the_cations": 0.206, "closest_pair_across_without_hydrogen": {"atoms": "Se–O", "angstrom": 3.01}, "hydrogens_on_no_anion": 0, "oxygens_with_two_or_more_hydrogens": 0, "silicons_with_under_four_anions": 0, "quench_ps": 15.0, "structure_from_learned_potential": {"lattice_angstrom": [[11.46, 0.0, 0.0], [-5.73, 9.924, 0.0], [0.0, 0.0, 26.981]], "sites_fractional": [["Mo", 0.1596, 0.6709, 0.0579], ["Se", 0.824, 0.3348, 0.997], ["Se", 0.8271, 0.3368, 0.1198], ["Mo", 0.3269, 0.0036, 0.0594], ["Se", 0.9925, 0.6699, 0.997], ["Se", 0.9932, 0.6693, 0.1197], ["Mo", 0.1597, 0.1694, 0.0585], ["Se", 0.8264, 0.8361, 0.9974], ["Se", 0.827, 0.8364, 0.1206], ["Mo", 0.3275, 0.5027, 0.0582], ["Se", 0.9917, 0.1674, 0.9969], ["Se", 0.9926, 0.1689, 0.1192], ["Mo", 0.4934, 0.8381, 0.0599], ["Se", 0.16, 0.5029, 0.9967], ["Se", 0.1574, 0.5009, 0.1171], ["Mo", 0.4935, 0.3366, 0.059], ["Se", 0.1606, 0.0029, 0.9977], ["Se", 0.1594, 0.0036, 0.1203], ["Mo", 0.6613, 0.67, 0.0593], ["Se", 0.3268, 0.3352, 0.9973], ["Se", 0.326, 0.3368, 0.12], ["Mo", 0.8252, 0.0017, 0.0589], ["Se", 0.4965, 0.6744, 0.9991], ["Se", 0.4927, 0.6686, 0.1203], ["Mo", 0.6593, 0.1694, 0.0594], ["Se", 0.328, 0.8383, 0.9977], ["Se", 0.3245, 0.8354, 0.1205], ["Mo", 0.8261, 0.5027, 0.0585], ["Se", 0.4934, 0.1696, 0.998], ["Se", 0.493, 0.1704, 0.1206], ["Mo", 0.993, 0.8365, 0.0588], ["Se", 0.6595, 0.5033, 0.9975], ["Se", 0.6603, 0.5028, 0.1204], ["Mo", 0.9904, 0.3337, 0.0575], ["Se", 0.659, 0.0031, 0.998], ["Se", 0.6603, 0.0034, 0.121], ["O", 0.3913, 0.8145, 0.7068], ["Mg", 0.9831, 0.2179, 0.6241], ["O", 0.9645, 0.2077, 0.5152], ["O", 0.9865, 0.4476, 0.5002], ["O", 0.2845, 0.6006, 0.2205], ["O", 0.0136, 0.0153, 0.4702], ["Mg", 0.6369, 0.3438, 0.662], ["O", 0.5464, 0.2739, 0.4281], ["O", 0.839, 0.5756, 0.3273], ["Mg", 0.5697, 0.9868, 0.8125], ["Mg", 0.7692, 0.6853, 0.3502], ["O", 0.0934, 0.1503, 0.5952], ["Mg", 0.8477, 0.7786, 0.5898], ["O", 0.9876, 0.2433, 0.6962], ["Mg", 0.7851, 0.6418, 0.4783], ["Si", 0.8035, 0.1306, 0.3593], ["Mg", 0.848, 0.011, 0.8493], ["O", 0.0337, 0.8802, 0.5604], ["Mg", 0.7655, 0.3947, 0.3459], ["Mg", 0.9837, 0.0471, 0.5392], ["Si", 0.7022, 0.9618, 0.6053], ["Si", 0.0543, 0.3684, 0.5268], ["O", 0.4362, 0.0392, 0.8015], ["O", 0.2575, 0.1514, 0.5107], ["O", 0.4623, 0.7941, 0.8165], ["Mg", 0.0675, 0.5876, 0.7419], ["Mg", 0.7277, 0.7458, 0.7844], ["Mg", 0.1946, 0.4636, 0.2694], ["O", 0.2913, 0.4892, 0.6587], ["O", 0.6149, 0.721, 0.3432], ["O", 0.3206, 0.0527, 0.7178], ["Mg", 0.3886, 0.3862, 0.6498], ["Mg", 0.4031, 0.7415, 0.2614], ["Mg", 0.2864, 0.8725, 0.4278], ["O", 0.8218, 0.8906, 0.7354], ["O", 0.0839, 0.079, 0.2868], ["O", 0.3395, 0.1954, 0.6229], ["Mg", 0.8676, 0.9411, 0.4223], ["O", 0.2314, 0.2175, 0.42], ["O", 0.985, 0.1646, 0.8018], ["O", 0.1213, 0.4732, 0.4048], ["O", 0.0866, 0.6163, 0.6696], ["O", 0.8242, 0.7482, 0.4179], ["Si", 0.0577, 0.7574, 0.5389], ["O", 0.9804, 0.7004, 0.4839], ["Si", 0.2884, 0.9326, 0.3116], ["O", 0.8792, 0.3004, 0.3492], ["O", 0.5318, 0.1428, 0.6569], ["Mg", 0.6918, 0.6522, 0.6909], ["Mg", 0.1388, 0.0235, 0.6284], ["Mg", 0.2243, 0.81, 0.682], ["O", 0.7102, 0.6734, 0.5383], ["O", 0.8126, 0.0647, 0.3073], ["O", 0.2098, 0.0909, 0.7905], ["Mg", 0.7592, 0.4517, 0.7613], ["O", 0.1087, 0.3129, 0.3268], ["O", 0.4501, 0.0941, 0.563], ["Mg", 0.0256, 0.825, 0.4235], ["O", 0.4416, 0.9465, 0.4746], ["O", 0.4076, 0.7189, 0.3972], ["O", 0.4377, 0.5258, 0.8072], ["Mg", 0.8573, 0.4543, 0.5487], ["Mg", 0.4354, 0.206, 0.8145], ["O", 0.9831, 0.6322, 0.5759], ["Si", 0.6915, 0.3406, 0.4574], ["O", 0.7238, 0.8169, 0.8464], ["O", 0.7115, 0.2224, 0.4837], ["Mg", 0.7942, 0.2109, 0.6964], ["O", 0.364, 0.2595, 0.3329], ["O", 0.9009, 0.1237, 0.4006], ["O", 0.3484, 0.9795, 0.3669], ["Mg", 0.9011, 0.5657, 0.646], ["O", 0.7031, 0.4472, 0.4999], ["Mg", 0.0053, 0.5527, 0.441], ["O", 0.5475, 0.6776, 0.7258], ["O", 0.716, 0.0712, 0.8614], ["Si", 0.4022, 0.093, 0.6207], ["Mg", 0.5357, 0.8584, 0.444], ["O", 0.5867, 0.2527, 0.3244], ["Mg", 0.3732, 0.5595, 0.5542], ["O", 0.3389, 0.6801, 0.5942], ["O", 0.5889, 0.8448, 0.2443], ["O", 0.5632, 0.4617, 0.6791], ["Mg", 0.9874, 0.172, 0.2736], ["O", 0.1202, 0.7176, 0.3943], ["O", 0.432, 0.4371, 0.5752], ["O", 0.6557, 0.0699, 0.3824], ["O", 0.2658, 0.9454, 0.6282], ["Mg", 0.1687, 0.1842, 0.3513], ["O", 0.2977, 0.8003, 0.2994], ["O", 0.7206, 0.9332, 0.4656], ["O", 0.5936, 0.9382, 0.5601], ["O", 0.0339, 0.968, 0.3726], ["O", 0.4857, 0.3161, 0.2441], ["Mg", 0.6456, 0.8822, 0.7177], ["Mg", 0.7175, 0.8699, 0.294], ["Si", 0.2333, 0.1236, 0.7305], ["Mg", 0.5791, 0.0781, 0.5241], ["O", 0.191, 0.3737, 0.8528], ["O", 0.8089, 0.9292, 0.5743], ["Mg", 0.0549, 0.3648, 0.8066], ["Mg", 0.385, 0.8063, 0.5409], ["O", 0.2144, 0.433, 0.5114], ["O", 0.1191, 0.8671, 0.3043], ["Mg", 0.6553, 0.8088, 0.5227], ["O", 0.7827, 0.1116, 0.6281], ["Mg", 0.5355, 0.7121, 0.8563], ["Mg", 0.0271, 0.6656, 0.3225], ["O", 0.789, 0.6364, 0.7526], ["O", 0.4306, 0.5404, 0.8973], ["O", 0.1823, 0.5091, 0.7599], ["Mg", 0.493, 0.4493, 0.7494], ["O", 0.3548, 0.2874, 0.8575], ["O", 0.2152, 0.8109, 0.5268], ["O", 0.6635, 0.0546, 0.7393], ["Mg", 0.6176, 0.4821, 0.5626], ["O", 0.7332, 0.4348, 0.6013], ["Mg", 0.1772, 0.3791, 0.7119], ["Si", 0.174, 0.0965, 0.4597], ["Si", 0.02, 0.9354, 0.3136], ["Mg", 0.5257, 0.1273, 0.3821], ["O", 0.8115, 0.4299, 0.4183], ["O", 0.9325, 0.4633, 0.7977], ["Mg", 0.9507, 0.8084, 0.722], ["Mg", 0.9532, 0.0823, 0.7361], ["O", 0.0836, 0.525, 0.3158], ["O", 0.0106, 0.0435, 0.8861], ["O", 0.866, 0.7245, 0.6553], ["O", 0.8657, 0.8322, 0.2994], ["Mg", 0.314, 0.5399, 0.4507], ["O", 0.0885, 0.0345, 0.7007], ["Mg", 0.2743, 0.2612, 0.5647], ["O", 0.2047, 0.973, 0.449], ["Mg", 0.1684, 0.5471, 0.6253], ["Mg", 0.42, 0.331, 0.4009], ["Si", 0.3498, 0.4249, 0.852], ["Mg", 0.8238, 0.1372, 0.4654], ["O", 0.1083, 0.7831, 0.7458], ["Mg", 0.2499, 0.9349, 0.7817], ["Si", 0.4519, 0.2264, 0.2943], ["Mg", 0.2435, 0.663, 0.3561], ["O", 0.6261, 0.8414, 0.6449], ["O", 0.0399, 0.388, 0.5864], ["O", 0.8035, 0.3917, 0.6984], ["Si", 0.0473, 0.3978, 0.3536], ["O", 0.4322, 0.5089, 0.3999], ["Mg", 0.1422, 0.1737, 0.841], ["Mg", 0.4321, 0.699, 0.6603], ["Mg", 0.4848, 0.0327, 0.7218], ["O", 0.3575, 0.5942, 0.3152], ["O", 0.5722, 0.3493, 0.7778], ["O", 0.0544, 0.3186, 0.2299], ["O", 0.2929, 0.2866, 0.7212], ["Mg", 0.3058, 0.0073, 0.5151], ["O", 0.453, 0.6965, 0.4978], ["O", 0.3668, 0.065, 0.277], ["Si", 0.4609, 0.6318, 0.3621], ["Mg", 0.3805, 0.6638, 0.7646], ["H", 0.4918, 0.276, 0.2135], ["H", 0.0451, 0.3237, 0.1949], ["H", 0.6127, 0.8874, 0.2123], ["H", 0.2424, 0.5978, 0.1896], ["H", 0.397, 0.5178, 0.9306], ["H", 0.7459, 0.1621, 0.871], ["H", 0.0106, 0.9808, 0.9093], ["H", 0.9439, 0.5152, 0.8272]]}, "structure_after_r2scan": {"lattice_angstrom": [[11.46, 0.0, 0.0], [-5.73, 9.924, 0.0], [0.0, 0.0, 26.981]], "sites_fractional": [["Mo", 0.1361, 0.6896, 0.0536], ["Se", 0.8012, 0.3545, 0.9918], ["Se", 0.8034, 0.3559, 0.1153], ["Mo", 0.3027, 0.022, 0.055], ["Se", 0.9693, 0.6892, 0.9921], ["Se", 0.969, 0.6886, 0.1153], ["Mo", 0.1353, 0.1878, 0.0541], ["Se", 0.803, 0.8552, 0.9918], ["Se", 0.8031, 0.8557, 0.1156], ["Mo", 0.3032, 0.5219, 0.0538], ["Se", 0.9687, 0.1871, 0.9915], ["Se", 0.9677, 0.1874, 0.1146], ["Mo", 0.4692, 0.8571, 0.055], ["Se", 0.1363, 0.5223, 0.9918], ["Se", 0.1341, 0.5208, 0.1137], ["Mo", 0.4694, 0.3557, 0.0543], ["Se", 0.1377, 0.0222, 0.9928], ["Se", 0.1352, 0.022, 0.1162], ["Mo", 0.6374, 0.6892, 0.0541], ["Se", 0.3015, 0.3525, 0.993], ["Se", 0.3021, 0.3555, 0.1159], ["Mo", 0.8017, 0.021, 0.0535], ["Se", 0.4718, 0.6938, 0.9938], ["Se", 0.4703, 0.6886, 0.1156], ["Mo", 0.6363, 0.1889, 0.0543], ["Se", 0.3035, 0.857, 0.9927], ["Se", 0.3013, 0.8545, 0.1165], ["Mo", 0.8024, 0.5218, 0.0537], ["Se", 0.4689, 0.1884, 0.9929], ["Se", 0.4701, 0.1896, 0.1161], ["Mo", 0.9696, 0.8559, 0.054], ["Se", 0.6354, 0.5217, 0.9922], ["Se", 0.6368, 0.5224, 0.1157], ["Mo", 0.9679, 0.354, 0.053], ["Se", 0.6349, 0.022, 0.9924], ["Se", 0.637, 0.0227, 0.1161], ["O", 0.3933, 0.8081, 0.7092], ["Mg", 0.9904, 0.215, 0.6258], ["O", 0.9718, 0.2044, 0.5159], ["O", 0.9925, 0.444, 0.501], ["O", 0.2916, 0.5929, 0.2193], ["O", 0.018, 0.0098, 0.4708], ["Mg", 0.6428, 0.3367, 0.6632], ["O", 0.5531, 0.272, 0.4281], ["O", 0.8426, 0.5705, 0.3272], ["Mg", 0.5709, 0.9776, 0.8149], ["Mg", 0.7737, 0.6805, 0.3506], ["O", 0.1001, 0.147, 0.5967], ["Mg", 0.8533, 0.7747, 0.5913], ["O", 0.9951, 0.2399, 0.6982], ["Mg", 0.7914, 0.6385, 0.4791], ["Si", 0.8102, 0.1286, 0.3592], ["Mg", 0.851, 0.0046, 0.8484], ["O", 0.0394, 0.8767, 0.5613], ["Mg", 0.7685, 0.39, 0.3465], ["Mg", 0.991, 0.0432, 0.5404], ["Si", 0.709, 0.9595, 0.6061], ["Si", 0.061, 0.3652, 0.5276], ["O", 0.4381, 0.0306, 0.8056], ["O", 0.2621, 0.1467, 0.512], ["O", 0.4622, 0.7849, 0.8203], ["Mg", 0.0714, 0.5812, 0.7431], ["Mg", 0.7266, 0.7373, 0.785], ["Mg", 0.2025, 0.4588, 0.2699], ["O", 0.2993, 0.4856, 0.6614], ["O", 0.6201, 0.7192, 0.3437], ["O", 0.3273, 0.0476, 0.7208], ["Mg", 0.3949, 0.3819, 0.6514], ["Mg", 0.4074, 0.7361, 0.2607], ["Mg", 0.2922, 0.8695, 0.4274], ["O", 0.8325, 0.8906, 0.74], ["O", 0.0904, 0.0759, 0.2872], ["O", 0.3462, 0.1909, 0.6244], ["Mg", 0.8718, 0.9364, 0.4226], ["O", 0.2358, 0.2145, 0.4214], ["O", 0.9917, 0.1633, 0.8039], ["O", 0.1279, 0.4717, 0.4046], ["O", 0.0912, 0.6103, 0.6708], ["O", 0.8298, 0.7438, 0.4183], ["Si", 0.0628, 0.7534, 0.5398], ["O", 0.9866, 0.6975, 0.4846], ["Si", 0.2927, 0.9286, 0.311], ["O", 0.8857, 0.2981, 0.3491], ["O", 0.5363, 0.1355, 0.6583], ["Mg", 0.6949, 0.6407, 0.6928], ["Mg", 0.1451, 0.0205, 0.63], ["Mg", 0.2273, 0.8041, 0.6837], ["O", 0.716, 0.6697, 0.5394], ["O", 0.8196, 0.0632, 0.3068], ["O", 0.2114, 0.0827, 0.7931], ["Mg", 0.7642, 0.4458, 0.7639], ["O", 0.1153, 0.3106, 0.3268], ["O", 0.4546, 0.0878, 0.5641], ["Mg", 0.0312, 0.8222, 0.4245], ["O", 0.4471, 0.9451, 0.4745], ["O", 0.4123, 0.716, 0.3973], ["O", 0.4462, 0.5168, 0.8094], ["Mg", 0.8626, 0.4487, 0.5497], ["Mg", 0.4418, 0.1985, 0.8187], ["O", 0.9861, 0.6277, 0.5767], ["Si", 0.6979, 0.3377, 0.4577], ["O", 0.728, 0.8086, 0.8482], ["O", 0.7174, 0.2185, 0.4835], ["Mg", 0.8009, 0.2066, 0.6989], ["O", 0.3668, 0.253, 0.3345], ["O", 0.9072, 0.1199, 0.4003], ["O", 0.3541, 0.9745, 0.3661], ["Mg", 0.907, 0.5618, 0.647], ["O", 0.7095, 0.4434, 0.5006], ["Mg", 0.0112, 0.5497, 0.4418], ["O", 0.5595, 0.6796, 0.7289], ["O", 0.7203, 0.0647, 0.8629], ["Si", 0.4074, 0.0871, 0.6219], ["Mg", 0.5399, 0.8539, 0.4456], ["O", 0.5901, 0.2482, 0.3239], ["Mg", 0.3803, 0.5562, 0.5546], ["O", 0.3464, 0.6755, 0.5956], ["O", 0.594, 0.8459, 0.245], ["O", 0.5671, 0.4518, 0.6821], ["Mg", 0.9947, 0.169, 0.274], ["O", 0.1257, 0.7144, 0.3943], ["O", 0.4385, 0.4338, 0.5766], ["O", 0.6622, 0.0684, 0.3815], ["O", 0.2707, 0.9402, 0.63], ["Mg", 0.1717, 0.1791, 0.3528], ["O", 0.3018, 0.7963, 0.2977], ["O", 0.726, 0.9299, 0.4658], ["O", 0.6005, 0.9356, 0.5608], ["O", 0.0395, 0.9644, 0.373], ["O", 0.4838, 0.3158, 0.246], ["Mg", 0.6605, 0.8822, 0.7184], ["Mg", 0.7229, 0.8674, 0.2947], ["Si", 0.2386, 0.1172, 0.7332], ["Mg", 0.5852, 0.0753, 0.5246], ["O", 0.197, 0.3701, 0.8557], ["O", 0.8152, 0.926, 0.5754], ["Mg", 0.0617, 0.3632, 0.809], ["Mg", 0.3905, 0.803, 0.543], ["O", 0.2209, 0.4311, 0.5117], ["O", 0.1236, 0.863, 0.3046], ["Mg", 0.6624, 0.8062, 0.5233], ["O", 0.7896, 0.1086, 0.6296], ["Mg", 0.5393, 0.7039, 0.858], ["Mg", 0.0305, 0.6607, 0.3226], ["O", 0.7925, 0.6297, 0.7543], ["O", 0.4309, 0.5355, 0.9003], ["O", 0.1885, 0.5055, 0.762], ["Mg", 0.4956, 0.4348, 0.7521], ["O", 0.3593, 0.2808, 0.861], ["O", 0.2205, 0.8062, 0.5281], ["O", 0.6682, 0.0487, 0.7414], ["Mg", 0.6239, 0.4778, 0.5635], ["O", 0.7381, 0.4288, 0.6026], ["Mg", 0.1848, 0.3755, 0.7145], ["Si", 0.179, 0.0926, 0.4607], ["Si", 0.0253, 0.9321, 0.314], ["Mg", 0.5306, 0.1233, 0.3826], ["O", 0.8177, 0.4269, 0.4185], ["O", 0.9383, 0.4586, 0.8], ["Mg", 0.9544, 0.803, 0.7246], ["Mg", 0.9645, 0.081, 0.7382], ["O", 0.0893, 0.5213, 0.3153], ["O", 0.0104, 0.036, 0.8885], ["O", 0.8693, 0.7189, 0.657], ["O", 0.8709, 0.8291, 0.2998], ["Mg", 0.3186, 0.5377, 0.451], ["O", 0.0957, 0.0306, 0.7024], ["Mg", 0.2811, 0.2566, 0.5663], ["O", 0.2111, 0.9704, 0.4492], ["Mg", 0.1764, 0.5427, 0.6271], ["Mg", 0.4245, 0.3277, 0.4019], ["Si", 0.3556, 0.4187, 0.8542], ["Mg", 0.8316, 0.134, 0.4658], ["O", 0.1117, 0.7766, 0.7475], ["Mg", 0.2536, 0.9273, 0.7839], ["Si", 0.454, 0.2219, 0.2951], ["Mg", 0.2486, 0.6607, 0.3558], ["O", 0.6326, 0.8398, 0.6461], ["O", 0.0486, 0.3848, 0.5874], ["O", 0.8086, 0.3862, 0.7006], ["Si", 0.0534, 0.3952, 0.3536], ["O", 0.438, 0.5066, 0.4], ["Mg", 0.1454, 0.1679, 0.8432], ["Mg", 0.4394, 0.6976, 0.6618], ["Mg", 0.4893, 0.0248, 0.723], ["O", 0.3637, 0.5918, 0.3151], ["O", 0.5783, 0.3409, 0.7817], ["O", 0.0639, 0.3139, 0.2294], ["O", 0.2986, 0.2805, 0.7247], ["Mg", 0.3111, 0.0025, 0.5156], ["O", 0.4588, 0.6941, 0.4983], ["O", 0.37, 0.0617, 0.2763], ["Si", 0.4661, 0.6295, 0.3625], ["Mg", 0.386, 0.6639, 0.7654], ["H", 0.4909, 0.2793, 0.2148], ["H", 0.0538, 0.3207, 0.1946], ["H", 0.6204, 0.9129, 0.2195], ["H", 0.2449, 0.5859, 0.1891], ["H", 0.3665, 0.5277, 0.9249], ["H", 0.7557, 0.16, 0.8658], ["H", 0.0036, 0.9548, 0.9011], ["H", 0.9506, 0.5128, 0.829]]}, "definitions": "The barrier for holes is the channel's valence edge less the insulator's, and that for electrons is the insulator's conduction edge less the channel's. By our own rule, the glass's valence edge passes over one filled level for every 20 anions, which in oxides usually puts it 0.2 to 0.7 eV under the highest, and with nitrogen can put it further. Its conduction edge passes over up to as many empty levels that are spread over fewer than ten atoms.", "run_times": ["r²SCAN and HSE06 on the channel in our DFT code, 2 runs (3 to 12 atoms): 10 to 58 s each on 16 vCPUs (AMD EPYC).", "melt, quench and vibrations of the glass with PET-MAD, 6 runs (132 atoms): 2,830 to 3,625 s each on 4 vCPUs (AMD EPYC).", "r²SCAN relaxation of the glass in our DFT code, 6 runs (132 atoms): 139 to 285 s each on 16 vCPUs (AMD EPYC, Intel Xeon).", "levels of the glass in our DFT code, once with HSE06 and twice with dielectric-dependent PBE0, 6 runs (132 atoms): 309 to 537 s each on 16 vCPUs (AMD EPYC, Intel Xeon).", "melt and quench of the film with PET-MAD, 16 runs (166 atoms): 2,121 to 3,254 s each on 4 vCPUs (AMD EPYC).", "relaxation of the sheet on the film with PET-MAD and D3, 16 runs (202 atoms): 334 to 892 s each on 4 vCPUs (AMD EPYC, Intel Xeon).", "r²SCAN+rVV10 relaxation of the stack in our DFT code, 16 runs (202 atoms): 70 to 158 s each on 16 vCPUs (AMD EPYC, Intel Xeon)."]}